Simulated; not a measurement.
{"formula": "BaZr4(AsO4)6", "space_group": "R-3", "property": "band gap", "method": {"name": "HSE06, without phonons or spin–orbit coupling, but for the values that name the coupling", "program": "dft"}, "notes": ["HSE06's band edges were sought on its k-mesh, at points where the ground state's bands lie at or near their edges, and where its own levels pointed to a narrower gap. So a place that symmetry doesn't fix is usually taken from those bands, and is only rough.", "Coordinates of k are in the reciprocal axes of the conventional cell."], "values": {"band_gap_eV": 6.47, "gap_type": "indirect, but nearly direct", "valence_top_at": "Γ", "conduction_bottom_at": "near k = (0.6, −0.38, 0.51)", "least_direct_gap_eV": 6.49, "least_direct_gap_at": "near k = (0.6, −0.38, 0.76)", "band_gap_with_spin_orbit_eV": 6.46}, "structure": {"cell": {"a": 8.923, "c": 24.765}, "sites": [["Ba", "3a", 0, 0, 0], ["Zr", "6c", 0, 0, 0.1481], ["Zr", "6c", 0, 0, 0.3527], ["As", "18f", 0.0036, 0.2845, 0.7484], ["O", "18f", 0.0151, 0.1854, 0.0906], ["O", "18f", 0.0167, 0.8193, 0.1934], ["O", "18f", 0.0736, 0.2184, 0.3978], ["O", "18f", 0.0856, 0.2192, 0.6984]], "relaxed_in": "r²SCAN", "starting_structure": "a guess, made by putting other elements into another crystal's structure, and relaxing or resizing it with learned potentials"}, "ground_state": {"method": "r²SCAN", "program": "dft", "energy_above_hull_meV_per_atom": 0, "band_gap_eV": 5.22, "magnetic_order": "none"}, "notes_on_the_results": {"notes": ["The gap with spin–orbit coupling is HSE06's, less the 0.01 eV that the coupling takes from the gap in r²SCAN on this structure."], "on_the_method": {"known_error": "In our tests on 19 crystals other than halides to which it gave over 6 eV, HSE06 missed the measured gap, mostly an edge of absorption, by 0.65 eV on average, and was usually too narrow."}}, "run_times": {"this_property": ["HSE06 single point with band energies (35 atoms, 16 k-points, bands at 4 k-points): 56 s on 16 vCPUs (AMD EPYC).", "r²SCAN+SOC single point with band energies (35 atoms, 16 k-points, with a search for the band edges over many further k-points): 23 s on 16 vCPUs (AMD EPYC).", "Together these used 21 vCPU-minutes.", "Of these, the runs added for a study of the band edges with spin–orbit coupling (methods run: r²SCAN+SOC) used 6.1 vCPU-minutes.", "A calculation may also rest on runs that weren't added for it."]}}